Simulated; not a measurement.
{"formula": "Na2ZnGeS4", "space_group": "I-4", "property": "elastic stiffness", "method": {"name": "r²SCAN, from the stresses under strains of about 1% with the atoms relaxed, at 0 K", "program": "dft", "known_error": "In our tests of r²SCAN on semiconductors and insulators without moments, the bulk modulus was typically 6% from the measured one (167 crystals), and the shear modulus 4%, mostly too high (57)."}, "notes": ["The constants are the independent ones, in Voigt's notation, with x along a and y in the plane of a and b.", "The first three moduli are a polycrystal's, as Hill's means of Reuss's and Voigt's bounds, and they give the sound speeds and the Debye temperature. The hydrostatic bulk modulus is a single crystal's, in the limit of zero pressure. The minimum conductivity is Cahill's estimate of what vibrations alone would carry in the same solid fully disordered, at high temperature, and isn't the crystal's.", "An elastically stable crystal can still have unstable vibrations.", "The remaining notes are on the crystal's structure and ground state.", "The gap in r²SCAN is typically 20 to 30% too narrow, by our tests."], "caution": "Some of these results are doubtful; see the notes after them.", "structure": {"cell": {"a": 6.353, "c": 9.014}, "sites": [["Na", "2a", 0, 0, 0], ["Na", "2c", 0, 0.5, 0.25], ["Zn", "2b", 0, 0, 0.5], ["Ge", "2d", 0, 0.5, 0.75], ["S", "8g", 0.1847, 0.2654, 0.6217]], "relaxed_in": "r²SCAN", "starting_structure": "a calculated one, made by putting other elements into a structure from the Materials Project or the Crystallography Open Database and relaxing it with the learned potential PET-OMat"}, "values": {"bulk_modulus_GPa": 36.2, "shear_modulus_GPa": 10.8, "young_modulus_GPa": 29.5, "poisson_ratio": 0.36, "elastically_stable": true, "elastic_constants_GPa": {"C11": 76.1, "C12": 28.3, "C13": 32.8, "C33": 31.3, "C44": 22.9, "C66": 2.2, "C16": -1.8}, "density_g_per_cm3": 2.85, "hydrostatic_bulk_modulus_GPa": 31.1, "bulk_modulus_bounds_GPa": [31.1, 41.3], "shear_modulus_bounds_GPa": [6.0, 15.6], "universal_anisotropy_index": 8.2, "bulk_over_shear_modulus": 3.35, "young_moduli_along_x_y_z_GPa": [39.7, 39.7, 10.7], "linear_compressibilities_along_x_y_z_per_TPa": [-1.34, -1.34, 34.8], "longitudinal_sound_speed_km_per_s": 4.21, "transverse_sound_speed_km_per_s": 1.95, "mean_sound_speed_km_per_s": 2.19, "debye_temperature_K": 230, "minimum_lattice_thermal_conductivity_W_per_m_K": 0.56}, "ground_state": {"method": "r²SCAN", "program": "dft", "energy_above_hull_meV_per_atom": 11, "magnetic_order": "none"}, "notes_on_the_results": {"notes": ["The crystal is so anisotropic that its polycrystal's shear modulus, and what follows from that, is only a rough guide."]}, "run_times": {"this_property": ["r²SCAN relaxation in a fixed cell for the elastic constants, 4 runs (8 atoms, 5×5×5 k-mesh): from 6 s (4 steps) to 16 s (6 steps) on 16 vCPUs (AMD EPYC), summing to 38 s.", "r²SCAN relaxation in a fixed cell for the elastic constants (8 atoms, 5×5×5 k-mesh, 1 step): 10 s on 4 vCPUs (AMD EPYC).", "Together these used 11 vCPU-minutes."]}}